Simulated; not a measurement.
{"property": "adsorption energy", "adsorbate": "Si(nPr)(OMe)3", "adsorbate_name": "trimethoxy(propyl)silane", "adsorbate_formula": "C6H16O3Si", "surface": "TiN(111), with a full layer of O in the places of the next N, and H on one O in three", "series": ["Adsorption of Si(nPr)(OMe)3 on the metals, nitrides and oxides that meet in selective deposition, changing the surface", "Adsorption of Si(nPr)(OMe)3 on TiN(111), changing how the surface is ended"], "definition": "The energy of the slab with one adsorbate, less those of the relaxed clean slab and the free adsorbate, so that a negative one means binding. It has no zero-point, thermal or spin–orbit term.", "method": "Plane-wave PAW DFT, with a dipole correction and Gaussian smearing of 0.2 eV, extrapolated to none. r²SCAN+rVV10 relaxed the slabs at a cutoff of 570 eV with a shifted 2×2 mesh, and their energies are single points with a shifted 3×3 mesh. rev-vdW-DF2 and vdW-DF2 each relaxed the lowest structure and its references again, with no search of its own (so a looser form may be lower in it) and with the slab scaled to its own lattice, at 510 eV (570 for vdW-DF2). The free adsorbate is in a box, at Γ with 0.01 eV of smearing, relaxed from a conformer that the learned potential OrbMol chose. The DFT code's cutoffs are the middle of a smooth edge, and its single points have its search for lower electronic states. The slab's runs have no spin.", "slab": "The slab was cut from the bulk crystal, with 7 atomic layers, of which 4 are Ti. The lowest 3 are held at the bulk's places. A held layer of O covers its back. Its pattern was then repeated in a wider cell. Its cell has 84 Ti, 63 N, 42 O and 7 H, and one adsorbate on one side, which is 0.62 per nm².", "search": "The learned potential PET-MAD with D3 and another learned potential proposed poses from 240 starts and 48 further moves. DFT took a few steps in 10 trials, and went on to relax 5. The search was for the whole molecule, and didn't look for its reactions, whose products may lie much lower. Starts were put in contact, so a barrier may lie between the gas and a structure here.", "known_errors": "This sort of face wasn't checked against measurements. On others r²SCAN+rVV10 mostly bound small adsorbates too strongly, with mean errors of 23% for atoms, radicals and CO on bare metals, 31% for other molecules there and 41% on bare conducting compounds. Against the RPA on its own structures, on Cu, Ru, Mo and TiN, r²SCAN+rVV10 bound molecules more strongly by 0.42 eV on average (44%, in 38 cases), and atoms and radicals by 0.45 eV (12%, in 17). rev-vdW-DF2 did so by 21% and 13%. In 70 random cases, two searches that were at least as thorough as this one differed by over 0.05 eV in five (by up to 1.2 eV, or about 50%), and in a sixth only one of them found a minimum with the molecule whole. So a lower structure is missed in a few per cent or more. In 25 cases, 1.3 to 2 times the area moved the energy by 0.02 eV on average (1%), and 0.19 at most. On ten metallic faces two more held layers moved CO's and O's energies by 0.06 eV on average (2%), and by 0.13 at most.", "notes": ["The full, ordered layer is an idealised ending."], "adsorption_energy_eV": {"r²SCAN+rVV10": -1.21, "rev-vdW-DF2": -1.06, "vdW-DF2": -1.04}, "agreement": "The 3 functionals agree on the sign. They span 0.17 eV, or 14% of r²SCAN+rVV10's value.", "log10_of_the_desorption_rate_per_s": {"about": "Only an estimate, which takes the binding energy for the barrier. Its prefactor of 1e16 per second is assumed, and could be off by two or three powers of ten. Each 0.1 eV of error in the energy is about another, and r²SCAN+rVV10 mostly binds too strongly, so the true rate is probably higher, and may lie outside the range. A reaction may come first.", "150 °C": {"r²SCAN+rVV10": 2, "range_over_the_functionals": [2, 4]}, "300 °C": {"r²SCAN+rVV10": 5, "range_over_the_functionals": [5, 7]}}, "in_r²SCAN+rVV10": {"geometry": {"about": "A bond here is a distance within 0.4 Å of the sum of two covalent radii, or 0.3 Å with H.", "binding": "No atom of it is within bonding distance of the surface. It accepts 2 hydrogen bonds.", "hydrogen_bonds_ang": [{"surface O–H···O": 1.75}, {"surface O–H···O": 1.8}], "height_of_its_lowest_O_over_the_outermost_O_ang": 2.51, "its_most_changed_bonds_free_and_adsorbed_ang": {"Si–O": [[1.63, 1.655], [1.628, 1.647], [1.643, 1.641]], "C–O": [[1.418, 1.437], [1.421, 1.436], [1.418, 1.417]]}, "largest_move_in_the_slab_but_for_H_ang": {"O": 0.03}, "shortest_distance_to_its_periodic_images_ang": 6.29}, "parts_of_the_energy_eV": {"straining_the_slab": 0.12, "straining_the_adsorbate": 0.12, "between_its_periodic_images_without_the_slab": 0.0, "joining_the_two_in_those_shapes": -1.45}, "rVV10's_term_within_the_whole_eV": -0.61, "bader_charges_e": {"net_on_the_adsorbate's_atoms": 0.06, "at_its_closest_bonds_before_and_after": {"surface H (which had bonds to 1 O)": [0.61, 0.65], "adsorbate O (which had bonds to 1 C and 1 Si)": [-1.42, -1.4]}}, "dipole_of_the_free_adsorbate_debye": 1.21, "work_function_clean_and_covered_eV": [3.53, 3.13], "d_band_centre_of_the_clean_site_from_the_fermi_level_eV": {"Ti": 0.75}, "structure": {"about": "In Å, from the slab's nearest atom, with z along the outward normal.", "cell_ang": [[13.688, 0.0, 0.0], [-6.844, 11.855, 0.0], [0.0, 0.0, 34.0]], "adsorbate": ["Si -1.35 1.87 2.09", "C 1.42 5.05 2.48", "C 0.44 3.96 2.91", "C -0.18 3.25 1.71", "H 1.88 5.55 3.33", "H 2.24 4.62 1.88", "H 0.92 5.81 1.88", "H 0.96 3.23 3.55", "H -0.34 4.41 3.53", "H -0.72 3.97 1.08", "H 0.61 2.83 1.07", "C -2.21 2.39 4.61", "O -1.52 1.56 3.70", "H -1.50 2.93 5.24", "H -2.84 1.77 5.25", "H -2.85 3.12 4.10", "C -4.02 1.51 1.85", "O -2.86 2.29 1.53", "H -4.86 2.19 1.97", "H -4.24 0.83 1.02", "H -3.88 0.95 2.77", "C -1.40 -0.81 1.81", "O -0.78 0.45 1.50", "H -0.71 -1.60 1.54", "H -1.62 -0.87 2.88", "H -2.31 -0.93 1.22"], "nearest_atoms_of_the_slab": ["H 0.00 0.00 0.00", "H -3.47 3.03 0.00", "H 1.16 4.84 0.02", "O -5.68 0.87 -1.04", "O -0.81 2.56 -1.07", "O -2.76 0.32 -1.05", "O 0.16 -0.22 -0.95", "O 2.12 2.01 -1.05", "O -3.71 3.13 -0.94", "O -1.77 5.39 -1.04", "O -1.78 -2.50 -1.05", "O 1.16 4.83 -0.95", "H -4.74 -1.98 0.03", "Ti -0.55 4.23 -2.08", "Ti -4.37 -0.17 -2.08", "O -4.71 -1.95 -0.93", "Ti -1.52 -0.84 -2.07", "Ti 0.52 1.51 -2.09", "O 4.09 4.27 -1.04", "O 1.15 -3.07 -1.04", "O 0.18 7.65 -1.04", "Ti -2.38 1.96 -2.09", "Ti -5.44 2.55 -2.04", "Ti 2.52 3.65 -2.07", "O -6.67 3.70 -1.04", "O 3.11 7.09 -1.04"]}}, "as_the_other_functionals_relaxed_it": {"rev-vdW-DF2": {"lattice_longer_by_percent": 0.1, "distance_from_its_H_to_Ti_ang": 3.27}, "vdW-DF2": {"lattice_longer_by_percent": 2.5, "distance_from_its_H_to_O_ang": 2.33}}, "orbital_levels_from_the_vacuum_eV": {"about": "An empty level within 1.2 eV of the vacuum is left out.", "r²SCAN+rVV10": {"free_adsorbate": {"highest_filled": -6.64}}}, "runs_below": "They are those on the slab with its adsorbate, and any that ran out of memory. The references' had like inputs, and are left out with their warnings. The first steps were stopped after six on purpose, which the DFT code can call a failure.", "run_times": ["run in the DFT code that needed more memory, 2 runs: 260 to 448 s each on 8 vCPUs (AMD EPYC).", "relaxations with a learned potential, and not DFT (222 atoms): 58 s on one shared H100.", "search for poses with the learned potential PET-MAD-S 1.6.0 and D3 (222 atoms): 3,033 s on 16 vCPUs (AMD EPYC).", "r²SCAN+rVV10 first steps from several poses in the DFT code, 3 runs (222 atoms): 1,434 to 2,646 s each on 16 vCPUs (AMD EPYC).", "r²SCAN+rVV10 relaxation, 5 runs (222 atoms): 206 to 2,175 s each on 16 vCPUs (AMD EPYC).", "r²SCAN+rVV10 single point, 4 runs (222 atoms): 522 to 813 s each on 32 vCPUs (AMD EPYC).", "rev-vdW-DF2 relaxation (222 atoms): 1,108 s on 16 vCPUs (AMD EPYC).", "rev-vdW-DF2 single point (222 atoms): 201 s on 32 vCPUs (AMD EPYC).", "vdW-DF2 relaxation (222 atoms): 1,943 s on 16 vCPUs (AMD EPYC).", "vdW-DF2 single point (222 atoms): 213 s on 32 vCPUs (AMD EPYC)."]}